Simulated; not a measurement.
{"formula": "Na2PbO3", "space_group": "C2/m", "property": "Bader charges", "method": {"name": "r²SCAN, with Bader's analysis of the density", "program": "our DFT code", "known_error": "In our tests on over 100 crystals, our DFT code's and VASP's mean charges of an element differed by 0.01 e in the median, and by about 0.3 e at most, in perchlorates, where our DFT code's match a calculation with all the electrons."}, "notes": ["A Bader charge is not an oxidation state: in a salt it's usually smaller, and in an alloy it also counts how the atoms share the space.", "Our own script averages the atoms' charges, and gives any maximum of the density on a bond between two like atoms of a non-metal or metalloid to those atoms.", "The values leave out spin–orbit coupling.", "The remaining notes are on the crystal's structure and ground state.", "The gap in r²SCAN is typically 20 to 30% too narrow, by our tests."], "structure": {"cell": {"a": 5.734, "b": 9.918, "c": 5.816, "beta": 109.4}, "sites": [["Na", "2a", 0, 0, 0], ["Na", "2d", 0, 0.5, 0.5], ["Na", "4g", 0, 0.3409, 0], ["Pb", "4h", 0, 0.1672, 0.5], ["O", "4i", 0.2155, 0, 0.7239], ["O", "8j", 0.2441, 0.18, 0.2772]], "relaxed_in": "r²SCAN", "starting_structure": "a calculated one from the Open Quantum Materials Database"}, "values": {"mean_charges_e": {"Na": 0.87, "Pb": 2.02, "O": -1.25}, "mean_basin_volumes_Å3": {"Na": 8.1, "Pb": 14.2, "O": 15.9}}, "ground_state": {"method": "r²SCAN", "program": "our DFT code", "energy_above_hull_meV_per_atom": 0, "magnetic_order": "none"}, "run_times": {"this_property": ["Our DFT code, r²SCAN single point with Bader charges (12 atoms, 256 k-points): 55 s on 4 vCPUs (Intel Xeon)."]}}